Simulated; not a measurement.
{"formula": "RuB2", "space_group": "Pmmn", "property": "pair of antisites", "of": {"defect": "B and Ru on each other's sites", "ends_as": "another defect, in which an exchanged atom lies far from the site that it was given", "charge": 0}, "method": {"name": "r²SCAN supercell, relaxed in a fixed cell", "program": "dft", "known_error": "It wasn't checked against measurement; in seven tests a larger cell changed it by up to 0.34 eV, and may change it by more where the two atoms aren't neighbours or leave their sites."}, "notes": ["Two nearby atoms of unlike elements, from among B and Ru, were exchanged in a supercell of 72 atoms that repeats every 9.3 Å, and all atoms were relaxed in the fixed cell."], "caution": "Some of these results are doubtful; see the notes after them.", "values": {"energy_to_exchange_two_nearby_atoms_eV": 5.33}, "structure": {"origin_choice": 2, "cell": {"a": 2.867, "b": 4.644, "c": 4.038}, "sites": [["Ru", "2a", 0.25, 0.25, 0.1532], ["B", "4e", 0.25, 0.054, 0.6374]], "relaxed_in": "r²SCAN", "starting_structure": "a measured one from the Crystallography Open Database"}, "ground_state": {"method": "r²SCAN", "program": "dft", "energy_above_hull_meV_per_atom": 0, "magnetic_order": "none"}, "notes_on_the_results": {"notes": ["The cheapest pair that stays exchanged is B–Ru (2.27 Å), whose exchange takes 5.33 eV.", "The exchanged Ru ends 1.1 Å from the site that it was given, so the energy is that of what the swap turns into, and not of a plain pair of antisites. The distances that shorten by 0.4 Å or more, to under 3.6 Å, are 2 B–B from 2.16 to 1.61 Å, 4 Ru–Ru from 3.65 to 3.09 Å, 2 B–Ru from 3.30 to 2.58 Å, 2 B–Ru from 4.00 to 3.05 Å, 2 B–Ru from 4.04 to 3.31 Å, 4 B–Ru from 3.91 to 3.45 Å and 1 more, which may include new bonds. Besides, 1 B and 1 Ru move by 0.8 to 1.1 Å.", "A learned potential (PET-OMat) gave DFT its first guess, and found no other low minimum by pushing the atoms around this pair, leaving aside any in which it goes back. B–Ru (2.16 Å) and B–Ru (2.18 Å) don't count, since in that potential one of the two atoms goes back to its own site.", "The remaining notes are on the crystal's structure and ground state.", "Learned potentials relaxed some other structures of this formula and put them higher, and DFT didn't calculate them, so one may still be lower."]}, "run_times": {"this_property": ["The learned potential PET-OMat, relaxations of a supercell with an antisite pair (72 atoms, 3 defect positions): 47 s on 16 vCPUs (Intel Xeon).", "r²SCAN relaxation in a fixed cell, 2 runs (72 atoms, 3×3×3 k-mesh): 2.0 min (4 steps) and 4.1 min (8 steps) on 16 vCPUs (AMD EPYC).", "r²SCAN single point, 3 runs (72 atoms): from 2.3 min (3×3×3 k-mesh, spin-polarised) to 2.6 min (240 k-points) on 16 vCPUs (AMD EPYC), summing to 7.2 min.", "r²SCAN single point, 2 runs (6 atoms): 2 s (324 k-points) and 9 s (2,880 k-points) on 4 vCPUs (AMD EPYC).", "Together these used 3.8 vCPU-hours.", "Its runs, timed or not, include those on the perfect crystal."]}}